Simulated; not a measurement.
{"reaction": "Ti(GeH3)(NMe2)3 → Ti(NMe2)3 + GeH3", "what": "Loss of GeH3 from tris(dimethylamido)(germyl)titanium as a radical, in the gas", "ligands": {"GeH3": "germyl", "NMe2": "dimethylamido"}, "about": "Each species is calculated as one uncharged molecule in vacuum, in its lowest form found, whatever its form in a real solid, liquid or vapour. Molecules are chosen to fill series, and some have never been made.", "series": ["Loss of GeH3 from M(GeH3)(NMe2)3 as a radical, in the gas", "Loss of X from Ti(NMe2)3X as a radical, in the gas"], "method": {"program": "The DFT code, in Gaussian basis sets, with all electrons and scalar relativity (X2C).", "structures": "Shapes, conformers and spins were searched with the learned potential OrbMol-v2. The lowest few of each spin were then relaxed in PBE0-D3(BJ), which also gave the harmonic vibrations. That used x2c-TZVPPall on C and H, and the energies' basis on other atoms.", "energies": "Single points on those structures, each with a search for lower electronic states, in x2c-TZVPPall (quadruple zeta from K on) with added diffuse functions, and with no counterpoise correction. Open shells are unrestricted, and so is a singlet where that lowers it. Each species has the spin that is lowest in ωB97M-V, which is the main method. ωB97M(2) is a double hybrid. Its second-order term can fail badly for a partly filled d shell, above all in the first row.", "CCSD(T)": "On restricted Hartree–Fock orbitals, in x2c-TZVPPall, plus MP2's change on going to x2c-QZVPPall with added diffuse functions. Hf to Hg instead have cc-pwCVTZ-PP and cc-pwCVQZ-PP, with core potentials. The valence is correlated, with any shells just under it, and the rest is frozen. It isn't extrapolated to a complete basis.", "thermal_terms": "An ideal gas at 1 bar, of rigid rotors with PBE0-D3(BJ)'s unscaled harmonic vibrations. The entropy of modes under about 100 cm⁻¹ is damped by Grimme's formula. Only one conformer counts, so entropies and free energies of floppy molecules are rough. All the methods share these terms, and the spin–orbit shift.", "charges_and_bond_orders": "Intrinsic charges and spin populations come from the DFT code's own form of intrinsic atomic orbitals, and bond orders are Wiberg–Mayer indices in similar orbitals.", "spin_orbit_coupling": "Only degenerate radicals' first-order lowering is counted, from their PBE0 orbitals, or for a free atom from the DFT code's built-in PBE atom."}, "check_against_measurements": "This reaction counts as unchecked, as the check had too few cases like it. On 30 measured transition metals' bond enthalpies (nearly all to F, Cl or methyl, and none of them to Zr or Hf), ωB97M-V is off by a mean of 18 kJ/mol (4.8%), and passes the marks that were set beforehand.", "check_of_the_search": "Of 139 random reactions that were searched again, with 2.5 times the effort and other random starts, 0 of 263 species and 2 of 32 saddles came out over 4 kJ/mol lower. The largest fall in a barrier was 41 kJ/mol (13%). The reaction enthalpies moved by a mean of 0.1 kJ/mol (0.04%). That leaves out 1 whose repeat hadn't ended.", "doubts": ["Some of these results are doubtful; see the notes after them."], "products_less_reactants": {"enthalpy_at_298_K_kJ_per_mol": {"ωB97M-V": 228.5, "PBE0-D3(BJ)": 238.0, "r²SCAN-D4": 247.2, "ωB97M(2)": 257.8, "CCSD(T)": 262.8}, "agreement": "The 5 values agree on its sign. They span 34 kJ/mol, or 15% of ωB97M-V's.", "its_parts_kJ_per_mol": {"ωB97M-V electronic energy": 236.7, "spin–orbit shift": 0.0, "PBE0-D3(BJ) zero-point energy": -10.0, "heating to 298 K": 1.8}, "PBE0-D3(BJ)_entropy_at_298_K_J_per_mol_K": 169, "ωB97M-V_Gibbs_energy_at_1_bar_kJ_per_mol": {"298 K": 178, "500 K": 143, "700 K": 109}, "D3(BJ)_dispersion's_part_of_PBE0's_value_kJ_per_mol": 19.1}, "the_broken_bond_in_PBE0-D3(BJ)": {"ligand": "GeH3", "distances_Å": {"Ti–Ge": 2.624}, "bond_order": 0.75, "relaxed_force_constant_N_per_m": 103, "ligand's_intrinsic_charge_e": -0.44, "ligand's_Bader_charge_e": -0.51, "electronic_energy_to_part_the_unrelaxed_fragments_kJ_per_mol": 275, "their_relaxation_afterwards_kJ_per_mol": {"the rest": -18, "the ligand": -11}}, "ceilings_on_the_rate": {"method": "A rough ceiling, as no path was searched: the equilibrium constant, times the rate at which the two products would rejoin if every collision of hard spheres 5 Å across did so, and at most kT/h. A barrier to rejoining, a change of spin or the need to line up makes the real rate lower, perhaps by powers of ten. It's the forward rate alone, in the high-pressure limit, so a small molecule at a reactor's pressure can be far slower, and a surface far faster. The rates aren't checked against measurements, and an error of 10 kJ/mol changes one 8-fold at 300 °C. The methods share their entropies, whose error can be tenfold too, and isn't in the spread.", "200 °C": {"log10_of_the_rate_per_s": {"ωB97M-V": -6.6, "PBE0-D3(BJ)": -7.7, "r²SCAN-D4": -8.7, "ωB97M(2)": -9.9, "CCSD(T)": -10.4}, "spread_across_methods_in_powers_of_ten": 3.8, "in_ωB97M-V": {"set_by": "the products' parting", "ΔH_kJ_per_mol": 227, "log10_of_the_prefactor_of_exp(−ΔH/RT)_per_s": 18.4}}, "300 °C": {"log10_of_the_rate_per_s": {"ωB97M-V": -2.3, "PBE0-D3(BJ)": -3.1, "r²SCAN-D4": -4.0, "ωB97M(2)": -4.9, "CCSD(T)": -5.4}, "spread_across_methods_in_powers_of_ten": 3.1, "in_ωB97M-V": {"set_by": "the products' parting", "ΔH_kJ_per_mol": 225, "log10_of_the_prefactor_of_exp(−ΔH/RT)_per_s": 18.3}}, "400 °C": {"log10_of_the_rate_per_s": {"ωB97M-V": 0.8, "PBE0-D3(BJ)": 0.1, "r²SCAN-D4": -0.7, "ωB97M(2)": -1.5, "CCSD(T)": -1.9}, "spread_across_methods_in_powers_of_ten": 2.7, "in_ωB97M-V": {"set_by": "the products' parting", "ΔH_kJ_per_mol": 224, "log10_of_the_prefactor_of_exp(−ΔH/RT)_per_s": 18.2}}}, "species": [{"species": "Ti(GeH3)(NMe2)3", "name": "tris(dimethylamido)(germyl)titanium", "formula": "C6H21GeN3Ti", "spin": "singlet", "starts_relaxed": {"by the learned potential": 32, "by DFT, until clearly higher": 1}, "in_PBE0-D3(BJ)": {"bonds_to_the_centre": [{"ligand": "GeH3", "count": 1, "distances_Å": {"Ti–Ge": 2.624}, "bond_order": 0.75, "relaxed_force_constant_N_per_m": 103, "ligand's_intrinsic_charge_e": -0.44}, {"ligand": "NMe2", "count": 3, "distances_Å": {"Ti–N": 1.875}, "bond_order": 1.05, "relaxed_force_constant_N_per_m": 329, "ligand's_intrinsic_charge_e": -0.25}], "angles_degrees": {"Ge–Ti–N": [105], "N–Ti–N": [113, 114]}, "centre's_charge_e": {"intrinsic": 1.19, "Bader": 1.95}, "dipole_moment_D": 4.13, "highest_filled_level_eV": -6.28, "orbital_gap_eV": 5.44, "zero_point_energy_kJ_per_mol": 703.5, "entropy_at_298_K_J_per_mol_K": 578, "strongest_harmonic_infrared_bands_[cm⁻¹,km/mol]": [[794, 293], [984, 359], [2045, 558], [2984, 556], [3028, 161]], "atoms_Å": "Ti 0.000 0.000 0.000; Ge -1.555 -1.670 1.295; H -2.671 -2.322 0.444; H -0.830 -2.883 1.925; H -2.326 -1.053 2.486; C 1.697 -1.402 -2.098; N 0.456 -0.889 -1.587; C -0.676 -1.175 -2.439; H 1.665 -2.494 -2.212; H 2.521 -1.152 -1.429; H 1.926 -0.977 -3.085; H -1.605 -0.807 -1.990; H -0.802 -2.255 -2.587; H -0.568 -0.705 -3.426; C 2.231 -0.896 1.411; N 1.459 0.295 1.140; C 1.929 1.452 1.851; H 1.812 -1.761 0.885; H 2.227 -1.142 2.480; H 3.276 -0.782 1.091; H 1.891 1.300 2.938; H 1.325 2.326 1.606; H 2.971 1.681 1.589; C -1.459 2.181 0.944; N -1.047 1.530 -0.278; C -1.580 2.151 -1.459; H -1.069 1.651 1.820; H -2.552 2.193 1.042; H -1.102 3.219 0.991; H -1.264 3.200 -1.533; H -1.232 1.635 -2.355; H -2.678 2.138 -1.459"}}, {"species": "Ti(NMe2)3", "name": "tris(dimethylamido)titanium", "formula": "C6H18N3Ti", "spin": "doublet", "⟨S²⟩_in_ωB97M-V": 0.754, "starts_relaxed": {"by the learned potential": 32, "by DFT, until clearly higher": 1}, "in_PBE0-D3(BJ)": {"bonds_to_the_centre": [{"ligand": "NMe2", "count": 3, "distances_Å": {"Ti–N": 1.912}, "bond_order": 0.94, "relaxed_force_constant_N_per_m": 294, "ligand's_intrinsic_charge_e": -0.37}], "angles_degrees": {"N–Ti–N": [120]}, "centre's_charge_e": {"intrinsic": 1.12, "Bader": 1.73}, "centre's_intrinsic_spin_population": 1.11, "dipole_moment_D": 0.0, "highest_filled_level_eV": -4.65, "orbital_gap_eV": 4.0, "zero_point_energy_kJ_per_mol": 640.9, "entropy_at_298_K_J_per_mol_K": 517, "strongest_harmonic_infrared_bands_[cm⁻¹,km/mol]": [[599, 210], [991, 456], [1292, 172], [2966, 762], [3002, 274]], "atoms_Å": "Ti 0.000 0.000 0.000; C 2.470 1.646 0.042; N 1.031 1.610 0.056; C 0.455 2.928 0.118; H 2.889 0.636 0.031; H 2.859 2.181 -0.837; H 2.869 2.151 0.934; H 0.750 3.463 1.033; H -0.637 2.882 0.096; H 0.770 3.545 -0.736; C -2.789 -0.985 0.243; N -1.807 -0.005 0.630; C -2.342 0.972 1.542; H -2.372 -1.697 -0.473; H -3.659 -0.514 -0.237; H -3.162 -1.555 1.107; H -2.731 0.500 2.455; H -1.574 1.685 1.849; H -3.170 1.542 1.092; C 1.922 -1.640 -1.560; N 0.781 -1.607 -0.683; C 0.298 -2.927 -0.370; H 1.687 -2.147 -2.507; H 2.773 -2.170 -1.108; H 2.254 -0.629 -1.811; H -0.545 -2.882 0.324; H -0.036 -3.466 -1.269; H 1.077 -3.539 0.106"}}, {"species": "GeH3", "name": "germyl radical", "formula": "H3Ge", "smiles": "[GeH3]", "spin": "doublet", "⟨S²⟩_in_ωB97M-V": 0.751}], "notes_on_the_results": {"doubts": ["ωB97M-V's reaction energy is 34 kJ/mol below CCSD(T)'s 271 (both electronic), so the main value is unsure."]}, "run_times": ["search over shapes, conformers and spins, with the learned potential OrbMol-v2, 3 runs (4 to 32 atoms): 14 to 570 s each on 4 vCPUs (AMD EPYC).", "PBE0-D3(BJ) relaxations and vibrations, in the DFT code, 2 runs (28 to 32 atoms): 239 to 400 s each on 16 vCPUs (AMD EPYC).", "single points in four functionals, with PBE0's charges and bond orders, in the DFT code, 2 runs (28 to 32 atoms): 211 to 225 s each on 16 vCPUs (AMD EPYC).", "PBE0-D3(BJ) relaxations and vibrations, in the DFT code (4 atoms): 54 s on 4 vCPUs (AMD EPYC).", "single points in four functionals, with PBE0's charges and bond orders, in the DFT code (4 atoms): 15 s on 4 vCPUs (AMD EPYC).", "CCSD(T) in a triple-zeta basis, and MP2 in a quadruple-zeta one, in the DFT code, 2 runs (28 to 32 atoms): 82 to 116 s each on one H200.", "CCSD(T) in a triple-zeta basis, and MP2 in a quadruple-zeta one, in the DFT code (4 atoms): 16 s on 4 vCPUs (AMD EPYC).", "PBE0-D3(BJ) single points of the two unrelaxed fragments, in the DFT code (28 atoms): 24 s on 8 vCPUs (AMD EPYC)."]}